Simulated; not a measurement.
{"formula": "Ba3InS4Cl", "space_group": "I4/mcm", "property": "the gap in a hybrid made for molecules, with unscreened exchange at long range", "method": {"name": "a long-range corrected hybrid, starting from the crystal as relaxed in r²SCAN+rVV10", "program": "dft", "settings": {"hybrid": "CAM-B3LYP"}, "run_in": "CAM-B3LYP", "as_run": ["The DFT code calculated the crystal as relaxed in r²SCAN+rVV10, with no atom moved, in CAM-B3LYP, which has 19% exact exchange at short range and 65% at long range, with parameters fitted to molecules."], "in_general": "CAM-B3LYP (Yanai et al., 2004) and LC-ωPBE (Vydrov and Scuseria, 2006) lack a crystal's screening. Spin–orbit coupling and zero-point motion are left out. Allowing for those, in our tests CAM-B3LYP's gaps were 1 to 3 eV too wide in semiconductors and main-group oxides, and LC-ωPBE's 4 to 5, reaching 5 and 7 with partly filled d shells. CAM-B3LYP was within about 1 eV in alkali halides and alkaline-earth fluorides. The DFT code gives the levels and the moments. Our own scripts find the band edges, taking levels between the k-mesh's points from a like hybrid of shorter range."}, "notes": ["The DFT code calculated the crystal as relaxed in r²SCAN+rVV10, with no atom moved, in CAM-B3LYP, which has 19% exact exchange at short range and 65% at long range, with parameters fitted to molecules."], "values": {"band_gap_by_CAM-B3LYP_in_eV": 6.73}, "structure": {"cell": {"a": 8.335, "c": 14.435}, "sites": [["Ba", "4a", 0, 0, 0.25], ["Ba", "8h", 0.1533, 0.6533, 0], ["In", "4b", 0, 0.5, 0.25], ["S", "16l", 0.1597, 0.6597, 0.3574], ["Cl", "4c", 0, 0, 0]], "relaxed_in": "r²SCAN+rVV10", "starting_structure": "a measured one from the Crystallography Open Database"}, "notes_on_the_results": {"notes": ["Band gap (CAM-B3LYP): 6.73 eV, indirect, from Γ to the zone-boundary point k = (0, 0, 1). The least direct gap is 6.92 eV, at the zone-boundary point k = (0, 0, 1). r²SCAN+rVV10's own gap is 3.26 eV, and its least direct gap is 3.37 eV. Here k is in the reciprocal axes of the conventional cell."]}, "run_times": {"this_calculation": ["CAM-B3LYP single point (18 atoms, 16 k-points): 59 s on 16 vCPUs (Intel Xeon).", "The DFT code, double-range-separated hybrid single point with band energies (18 atoms, 16 k-points, bands at 4 k-points): 3.0 min on 16 vCPUs (Intel Xeon).", "Together these used 63 vCPU-minutes."]}}